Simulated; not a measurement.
{"formula": "Sc3In", "space_group": "P6_3/mmc", "property": "sound speeds, the Debye temperature, and rough estimates of the thermal conductivity", "method": {"name": "Christoffel's equation for sound, starting from the crystal as relaxed in LDA", "program": "dft", "run_in": "LDA", "by_quantity": ["Debye temperature, longitudinal speed of sound, transverse speed of sound: LDA, from the elastic constants"], "in_general": "The elastic constants, from strained cells in the ground state's own method, give the speeds and the Debye temperature. Cahill's model gives the conductivity of a glass, and Slack's formula a rough one for the crystal, with no scattering calculated and the anharmonicity guessed from Poisson's ratio. In our test on 51 measured crystals, with r²SCAN's elastic constants, Slack's was typically off by a factor of 2.6, either way. The ground state's own program gives the stresses. Our own scripts fit the elastic constants to them, and apply the published formulas."}, "values": {"longitudinal_sound_speed_of_a_polycrystal_in_km/s": 5.11, "shear_sound_speed_of_a_polycrystal_in_km/s": 2.9, "Debye_mean_of_the_sound_speeds_in_km/s": 3.22, "highest_sound_speed_in_any_direction_in_km/s": 5.26, "lowest_sound_speed_in_any_direction_in_km/s": 2.74, "acoustic_impedance_of_a_polycrystal_in_MRayl": 24.8, "Debye_temperature_from_the_elastic_constants_in_K": 345, "least_lattice_thermal_conductivity_at_300_K_by_Cahill's_model_in_W/(m_K)": 0.72, "lattice_thermal_conductivity_at_300_K_by_Slack's_formula_in_W/(m_K)": null}, "structure": {"cell": {"a": 6.241, "c": 5.067}, "sites": [["Sc", "6h", 0.8309, 0.6618, 0.25], ["In", "2c", "1/3", "2/3", 0.25]], "relaxed_in": "LDA", "starting_structure": "a measured one from the Crystallography Open Database"}, "notes_on_the_results": {"notes": ["Sound, from the elastic constants by the DFT code's LDA: in a polycrystal 5.11 km/s lengthwise and 2.90 in shear, from a bulk modulus of 72.5 GPa, a shear modulus of 40.7 GPa and a density of 4.85 g/cm³. Its acoustic impedance is 24.8 MRayl.", "The three waves' speeds in km/s are 4.94, 3.13 and 2.76 along a; 5.12, 3.13 and 3.13 along c. Over all directions they range from 2.74 to 5.26.", "Debye temperature: 345 K, from a mean speed of 3.22 km/s, which is over the single crystal's directions and weights the slowest waves most.", "Cahill's model gives 0.72 W/(m K) at 300 K for the conductivity that its lattice would have as a glass, which is roughly the least that it could have.", "In LDA it is a metal, whose electrons carry and scatter heat, so Slack's estimate is left out."]}, "run_times": {"this_calculation": ["LDA relaxation in a fixed cell for the elastic constants, 5 runs (8 atoms, 1,694 k-points, spin-polarised, 3 steps): 34 s to 2.5 min each on 16 vCPUs, summing to 6.6 min."]}}